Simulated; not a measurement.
{"formula": "Y3MnInS7", "space_group": "P6_3", "property": "electric field gradients and quadrupole couplings", "method": {"name": "r²SCAN", "program": "dft", "known_error": "In our tests on 74 crystals, none a known magnet or with a U, 83 quadrupole couplings lay typically 10% from the measured ones, but small ones can be far off, and in four salts with nearly degenerate d orbitals Fe's Mössbauer splittings were mostly 1.6 to 3 times too large."}, "notes": ["The gradients are for atoms at rest. Vzz is the tensor's principal value of largest size. A coupling is the size of eQVzz/h, for the isotope's tabulated quadrupole moment Q (Stone, IAEA, INDC(NDS)-0833, 2021). A site's number counts its element's sites in the structure's order.", "Spin–orbit coupling is left out, which can move the gradients at and beside In. In our tests it moved some heavy elements' by next to nothing, and Bi's in Bi₂Se₃ by over half.", "The gradients are those of the magnetic state, whose order, uneven filling of the orbitals or slight distortion can give a site a gradient or an asymmetry that the structure's symmetry forbids. Where it makes a site's atoms differ, the largest is given. An NQR line leaves out the hyperfine field of that order, which would split it.", "The remaining notes are on the crystal's structure and ground state.", "r²SCAN can choose the wrong magnetic order, or give one to a crystal that really has none."], "caution": "The crystal's structure or ground state is in some doubt; see the notes after the results.", "structure": {"cell": {"a": 9.745, "c": 6.328}, "sites": [["Y", "6c", 0.1522, 0.3783, 0], ["Mn", "2a", 0, 0, 0.3263], ["In", "2b", "1/3", "2/3", 0.4346], ["S", "2b", "1/3", "2/3", 0.8136], ["S", "6c", 0.0796, 0.5683, 0.25], ["S", "6c", 0.1078, 0.2408, 0.5964]], "relaxed_in": "r²SCAN", "starting_structure": "a guess, made by putting other elements into a known structure and scaling its cell"}, "values": {"sites": {"Y": {"Vzz_1e21_V_per_m2": -5.72, "asymmetry": 0.1}, "Mn": {"Vzz_1e21_V_per_m2": -0.064, "asymmetry": 0.0, "isotope": "55Mn", "quadrupole_coupling_size_MHz": 0.511, "highest_NQR_line_MHz": 0.153}, "In": {"Vzz_1e21_V_per_m2": -4.26, "asymmetry": 0.0, "Vzz_axis": "along c (towards a neighbouring S)", "isotope": "115In", "quadrupole_coupling_size_MHz": 79.5, "highest_NQR_line_MHz": 13.3}, "S1": {"Vzz_1e21_V_per_m2": 8.41, "asymmetry": 0.0, "isotope": "33S", "quadrupole_coupling_size_MHz": 14.1, "highest_NQR_line_MHz": 7.06}, "S2": {"Vzz_1e21_V_per_m2": 5.44, "asymmetry": 0.21, "isotope": "33S", "quadrupole_coupling_size_MHz": 9.13, "highest_NQR_line_MHz": 4.6}, "S3": {"Vzz_1e21_V_per_m2": 2.23, "asymmetry": 0.74, "isotope": "33S", "quadrupole_coupling_size_MHz": 3.75, "highest_NQR_line_MHz": 2.04}}}, "ground_state": {"method": "r²SCAN", "program": "dft", "energy_above_hull_meV_per_atom": 49, "magnetic_order": "antiferromagnetic"}, "notes_on_the_results": {"notes": ["By Löwdin's projections, In's p orbital along the axis of Vzz holds 0.56 electrons, and the two across it 0.52 each on average. These counts move charge from anions to cations, so they compare only between sites with like neighbours, and to about 0.03 electron. In our tests an imbalance of under 0.2 electron followed the gradient poorly.", "The remaining notes are on the crystal's structure and ground state.", "Without a U, the gap in r²SCAN of a compound with moments on an open d shell can be several times too narrow."]}, "run_times": {"this_property": ["r²SCAN single point with electric field gradients (24 atoms, 96 k-points, spin-polarised): 55 s on 16 vCPUs (AMD EPYC).", "r²SCAN single point (24 atoms, 96 k-points, spin-polarised): 64 s on 16 vCPUs (AMD EPYC).", "Together these used 32 vCPU-minutes."]}}